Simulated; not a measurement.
{"formula": "K3CdNi2F9", "space_group": "P-3m1", "property": "magnetic ordering temperature, exchange couplings and magnons", "method": {"name": "r²SCAN+U (U = 2.4 eV on Ni) fit to collinear orders' energies, with a classical Monte Carlo", "program": "The DFT code and UppASD 6.0.2", "known_error": "On oxides and fluorides with a U it was mostly too low, and came within a quarter of the measured ordering temperature for 7 of 9 in our first test but only 1 of 11 in a second, where it gave 0.1 to 2 times the measured one, and it was far too high for a ferromagnetic iodide."}, "notes": ["The couplings are from the energies of collinear orders, with the relaxed crystal held. 12 runs were made, in cells of up to 30 atoms. The k-meshes have 24 to 64 points.", "The magnons are from linear spin-wave theory without anisotropy.", "The Curie–Weiss temperature is much rougher than an ordering temperature, and can have the wrong sign where couplings compete.", "A coupling's neighbours are the number of such pairs that an atom of its first site has, on average.", "With the same couplings, quantum spins S would have mean-field and Curie–Weiss temperatures (S + 1)/S times as large as these classical ones.", "With a U the couplings and magnons may still be too strong. Classical spins order too low, which can hide that in the temperature.", "The remaining notes are on the crystal's structure and ground state.", "In our tests on five chlorides and bromides, the gap in r²SCAN with a U was up to 1.5 eV too narrow. We have tested no fluoride, whose gap may be several eV too narrow.", "r²SCAN+U can choose the wrong magnetic order, or give one to a crystal that really has none."], "values": {"neel_temperature_K": 64, "mean_field_temperature_K": 126, "curie_weiss_temperature_K": -141, "model_keeps_the_order": true, "magnon_bandwidth_meV": 32, "fastest_magnon_speed_km_per_s": 11, "slowest_magnon_speed_km_per_s": 7.5, "mean_spins_with_what_they_induce_μB": {"Ni": 2.0}, "chief_couplings": [{"pair": "Ni–Ni", "distance_Å": 4.05, "neighbours": 3, "spins": "opposed", "J_meV": -11.0}, {"pair": "Ni–Ni", "distance_Å": 5.83, "neighbours": 6, "spins": "parallel", "J_meV": -0.33}, {"pair": "Ni–Ni", "distance_Å": 5.98, "neighbours": 3, "spins": "opposed", "J_meV": -0.47}]}, "structure": {"cell": {"a": 5.828, "c": 7.197}, "sites": [["K", "1a", 0, 0, 0], ["K", "2d", "1/3", "2/3", 0.3237], ["Cd", "1b", 0, 0, 0.5], ["Ni", "2d", "1/3", "2/3", 0.8436], ["F", "3e", 0.5, 0, 0], ["F", "6i", 0.1742, 0.8258, 0.6811]], "relaxed_in": "r²SCAN+U (U = 2.4 eV on Ni)", "starting_structure": "a calculated one from the Alexandria database"}, "ground_state": {"method": "r²SCAN+U", "program": "dft", "energy_above_hull_meV_per_atom": 11, "magnetic_order": "antiferromagnetic"}, "notes_on_the_results": {"notes": ["They are fitted to E = −Σ J e·e over pairs of unit vectors, so a positive J favours parallel spins. There are 5 couplings, out to 7.2 Å, which take in those of longer bonds. Of the couplings, 2 are too small to tell from none, and taken as none. The fit misses the energies by 0.05 meV per spin, where those energies span 34 meV per spin.", "All of one atom's couplings add up to: Ni +32.5 meV. In such a sum each counts as positive where it favours this order. In the model, parallel spins lie 34 meV per spin above this order, with the structure held.", "In the model this order is stable against every small turn, so no spiral, canting or other order lies lower."]}, "run_times": {"this_property": ["r²SCAN+U single point, 5 runs (spin-polarised): from 20 s (15 atoms, 4×4×4 k-mesh) to 60 s (30 atoms, 36 k-points) on 4 vCPUs (Intel Xeon), summing to 3.6 min.", "r²SCAN+U single point, 7 runs (30 atoms, 24 k-points, spin-polarised): 10 to 21 s each on 16 vCPUs, summing to 1.7 min.", "UppASD, classical Heisenberg Monte Carlo temperature scan with the model's ground state and spin waves (2 spins and 12 couplings per cell, supercells of some thousands of spins): 28 s on 16 vCPUs (AMD EPYC).", "Together these used 49 vCPU-minutes."]}}